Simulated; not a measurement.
{"material": "amorphous La₁O₀.₉₁N₀.₃₉ on monolayer MoTe₂", "family": "amorphous insulators on monolayer channels", "design": {"channel": "MoTe2", "host": "La", "guest": null, "share": 0.3, "nitrogen": 0.3}, "what": "one periodic stack of amorphous La₁O₀.₉₁N₀.₃₉ and monolayer MoTe₂, with two interfaces", "formula": "La54Mo12H8N22O52Te24", "method": "A stack is periodic, with one perfect trigonal prismatic sheet of 12 formula units between the two faces of a film of the insulator. The film was melted and quenched alone by the learned potential PET-MAD, with every mass set to 25 u, and four hydrogens on each face, which extra anions balance (two H₂O in an oxide). Restraints kept it within 21 Å, the anions apart, and each hydrogen on an anion near its face. That potential, with D3's dispersion, laid the sheet on the film and set the stack's height. Then r²SCAN+rVV10 relaxed its atoms for up to about eight steps at Γ, and r²SCAN at one other k-point lined up the sheet and the film's middle by the potentials at their atoms. The insulator's edges are medians over 6 cells of the glass alone, which PET-MAD quenched and r²SCAN relaxed. They are from PBE0 with 1/ε∞ of exact exchange, in one snapshot of PET-MAD's zero-point and 300 K vibrations. The sheet is cut from the 2H crystal, as r²SCAN+rVV10 relaxes that. Its edges are the free sheet's in HSE06, each moved as spin–orbit coupling moves r²SCAN's. The code is our DFT code, but for the crystal, the spin–orbit shifts and the glass's ε∞, which are VASP's.", "check_against_measurements": {"summary": "This method failed its check, against 20 barriers for holes by photoemission on MoS₂ and WS₂ of one or more layers. A change of insulator was 1.31 eV off (root mean square), where 0.5 was allowed and predicting no change gives 1.28. The values were 1.0 eV off, and the worst, one each of TiO₂ and ZnO, 2.5 eV. Three changes of channel on silica were 0.95 eV off, against 0.57. Six conduction edges by internal photoemission were from 0.4 eV too low to 1.4 eV too high. These figures are from before hydrogen was tethered to the anions in the melt. The channel's gap, which the barrier for electrons subtracts, is unchecked, as are the density, the permittivity and the bonds.", "properties": {}}, "caveats": ["The barriers rest on the dipoles of the film's faces, which the potential and the assumed amount of hydrogen set, and the standard errors leave that out. The potential feels no long-range field, and nothing keeps a film unpolarised. So a stack's barriers are for the film's middle, between faces whose own can differ by 2 eV. An insulator that is grown on a sheet may meet it quite differently, and its screening of the sheet's gap isn't included.", "A stack has a gap if r²SCAN gives it over 0.3 eV at its one k-point. The others are averaged in, and the mean is unsound if they are the majority.", "By our own rule, a cell is partly crystallised if its cations' strongest Bragg peak is over half a perfect crystal's. Glassy ones have 0.15 to 0.4 of it, and some lie between.", "The hybrid's gaps of these glasses can miss those of real films by about 2 eV either way. Silica's is 9.9 eV against a measured 8.9 (Afanas'ev and Stesmans, 2000).", "The quick quench leaves defects in some films, such as molecules of water, or silicon with under four anions."], "this_stack": {"electron_barrier_ev": null, "hole_barrier_ev": null, "r2scan_gap_at_one_k_point_ev": 0.058}, "mean_of_all_stacks": {"electron_barrier_ev": null, "hole_barrier_ev": null, "percent_with_a_gap": 0.0}, "partly_crystallised": false, "strongest_bragg_peak_of_the_cations": 0.212, "closest_pair_across_without_hydrogen": {"atoms": "Te–N", "angstrom": 3.26}, "hydrogens_on_no_anion": 0, "oxygens_with_two_or_more_hydrogens": 0, "quench_ps": 15.0, "structure_from_learned_potential": {"lattice_angstrom": [[12.271, 0.0, 0.0], [-6.135, 10.627, 0.0], [0.0, 0.0, 27.261]], "sites_fractional": [["Mo", 0.1288, 0.6471, 0.0533], ["Te", 0.7905, 0.3102, 0.9907], ["Te", 0.7941, 0.3104, 0.1188], ["Mo", 0.2949, 0.9785, 0.0524], ["Te", 0.96, 0.6436, 0.9884], ["Te", 0.9622, 0.6473, 0.1198], ["Mo", 0.1272, 0.1462, 0.0516], ["Te", 0.7946, 0.8122, 0.9864], ["Te", 0.7933, 0.813, 0.1182], ["Mo", 0.2927, 0.4762, 0.0517], ["Te", 0.9603, 0.145, 0.9854], ["Te", 0.9618, 0.1453, 0.1185], ["Mo", 0.4614, 0.8138, 0.0521], ["Te", 0.1269, 0.4803, 0.9867], ["Te", 0.1271, 0.478, 0.1177], ["Mo", 0.4591, 0.3093, 0.0527], ["Te", 0.1273, 0.9777, 0.9863], ["Te", 0.128, 0.9805, 0.1176], ["Mo", 0.6294, 0.6453, 0.0525], ["Te", 0.2946, 0.3112, 0.985], ["Te", 0.2933, 0.3104, 0.1175], ["Mo", 0.7946, 0.9799, 0.0523], ["Te", 0.4614, 0.645, 0.9864], ["Te", 0.4603, 0.6448, 0.1158], ["Mo", 0.6228, 0.1414, 0.0532], ["Te", 0.2938, 0.8116, 0.9863], ["Te", 0.2959, 0.8128, 0.1189], ["Mo", 0.7949, 0.4807, 0.0547], ["Te", 0.459, 0.1436, 0.9856], ["Te", 0.4594, 0.1444, 0.119], ["Mo", 0.9605, 0.8122, 0.0529], ["Te", 0.6281, 0.4754, 0.9894], ["Te", 0.6253, 0.4775, 0.1193], ["Mo", 0.9624, 0.3108, 0.0526], ["Te", 0.6266, 0.9784, 0.9864], ["Te", 0.6276, 0.9782, 0.1186], ["La", 0.6126, 0.5613, 0.8747], ["O", 0.7795, 0.1059, 0.6585], ["O", 0.2421, 0.9329, 0.865], ["O", 0.4233, 0.5329, 0.6769], ["La", 0.1901, 0.0625, 0.7154], ["La", 0.2219, 0.5189, 0.6829], ["O", 0.476, 0.3496, 0.8508], ["O", 0.2942, 0.6488, 0.4777], ["La", 0.9056, 0.6252, 0.5314], ["La", 0.1138, 0.7589, 0.3154], ["La", 0.7244, 0.9142, 0.7068], ["La", 0.279, 0.1092, 0.3213], ["La", 0.923, 0.4164, 0.3096], ["O", 0.5693, 0.8608, 0.6381], ["La", 0.7, 0.9948, 0.4166], ["La", 0.4928, 0.6043, 0.7588], ["N", 0.077, 0.326, 0.8606], ["La", 0.2883, 0.8641, 0.7699], ["La", 0.2072, 0.5057, 0.5385], ["O", 0.9054, 0.4264, 0.3981], ["N", 0.7434, 0.7002, 0.557], ["La", 0.851, 0.8722, 0.4933], ["O", 0.4855, 0.0499, 0.586], ["La", 0.8537, 0.7931, 0.3618], ["O", 0.9909, 0.4912, 0.5176], ["O", 0.9738, 0.9558, 0.6969], ["O", 0.5928, 0.3312, 0.3739], ["N", 0.2682, 0.5103, 0.776], ["La", 0.8998, 0.0092, 0.8236], ["La", 0.4831, 0.6043, 0.395], ["N", 0.899, 0.7231, 0.447], ["La", 0.396, 0.8522, 0.4594], ["La", 0.6086, 0.1658, 0.343], ["N", 0.894, 0.0122, 0.5843], ["La", 0.9026, 0.8369, 0.6187], ["O", 0.1873, 0.6804, 0.7166], ["N", 0.1615, 0.5854, 0.6118], ["La", 0.892, 0.7758, 0.2381], ["O", 0.5288, 0.9454, 0.7493], ["La", 0.5656, 0.673, 0.616], ["La", 0.646, 0.4676, 0.2957], ["O", 0.3441, 0.0877, 0.7753], ["O", 0.1245, 0.3253, 0.6067], ["La", 0.9051, 0.3623, 0.8769], ["N", 0.0813, 0.9247, 0.3443], ["O", 0.2036, 0.2561, 0.7028], ["La", 0.2282, 0.2893, 0.4279], ["O", 0.6848, 0.6214, 0.2378], ["O", 0.1929, 0.1228, 0.6133], ["O", 0.4878, 0.65, 0.8474], ["O", 0.3457, 0.7853, 0.835], ["O", 0.6379, 0.2485, 0.6666], ["O", 0.1266, 0.1141, 0.8002], ["La", 0.5306, 0.6769, 0.2403], ["O", 0.5511, 0.8743, 0.2573], ["O", 0.0561, 0.7613, 0.7847], ["O", 0.891, 0.113, 0.7519], ["O", 0.6356, 0.1492, 0.4336], ["La", 0.3021, 0.1525, 0.8452], ["La", 0.2664, 0.0222, 0.5577], ["N", 0.073, 0.3124, 0.4849], ["La", 0.474, 0.2148, 0.4501], ["O", 0.1387, 0.5708, 0.3218], ["O", 0.4115, 0.3266, 0.2759], ["La", 0.746, 0.0294, 0.2517], ["O", 0.2834, 0.9418, 0.6794], ["N", 0.721, 0.7146, 0.6805], ["La", 0.5445, 0.4831, 0.5215], ["N", 0.5106, 0.8197, 0.3956], ["La", 0.9683, 0.0956, 0.3343], ["N", 0.2274, 0.7802, 0.3995], ["O", 0.7162, 0.322, 0.2847], ["La", 0.8386, 0.7271, 0.7623], ["O", 0.3287, 0.993, 0.4812], ["O", 0.999, 0.2836, 0.2925], ["O", 0.6653, 0.5979, 0.3674], ["La", 0.7199, 0.5028, 0.6656], ["N", 0.4429, 0.4137, 0.4476], ["La", 0.3372, 0.3391, 0.6272], ["O", 0.0703, 0.8212, 0.5743], ["La", 0.496, 0.0099, 0.6677], ["La", 0.4057, 0.8076, 0.3258], ["O", 0.3913, 0.5036, 0.5679], ["N", 0.7056, 0.8446, 0.786], ["N", 0.9968, 0.3692, 0.7011], ["O", 0.687, 0.9285, 0.4993], ["N", 0.8143, 0.5235, 0.7429], ["O", 0.7061, 0.4241, 0.4986], ["O", 0.2573, 0.4714, 0.3906], ["N", 0.8427, 0.9217, 0.2738], ["O", 0.8316, 0.3296, 0.8017], ["N", 0.8874, 0.8055, 0.8511], ["La", 0.2294, 0.4294, 0.3034], ["N", 0.4335, 0.6239, 0.313], ["La", 0.0054, 0.5416, 0.7627], ["La", 0.1392, 0.917, 0.4307], ["O", 0.1824, 0.233, 0.3425], ["O", 0.7616, 0.4872, 0.8658], ["La", 0.1182, 0.7287, 0.6417], ["O", 0.2937, 0.133, 0.4051], ["N", 0.8971, 0.5596, 0.6184], ["O", 0.4087, 0.0152, 0.3218], ["O", 0.0525, 0.5608, 0.851], ["La", 0.6088, 0.2651, 0.5771], ["O", 0.5516, 0.4164, 0.6092], ["N", 0.3064, 0.513, 0.2186], ["La", 0.9958, 0.1566, 0.6613], ["O", 0.6332, 0.5582, 0.7916], ["La", 0.1093, 0.2958, 0.7748], ["La", 0.7029, 0.0176, 0.575], ["La", 0.7609, 0.5057, 0.4158], ["La", 0.0351, 0.7424, 0.8682], ["O", 0.0991, 0.021, 0.4994], ["La", 0.2646, 0.5691, 0.8556], ["La", 0.6606, 0.3789, 0.7998], ["O", 0.1277, 0.856, 0.2366], ["O", 0.7579, 0.0624, 0.8678], ["La", 0.7882, 0.2314, 0.7235], ["La", 0.8733, 0.3075, 0.4764], ["La", 0.5643, 0.8792, 0.8301], ["O", 0.4268, 0.2376, 0.5351], ["La", 0.1389, 0.5643, 0.4146], ["O", 0.7541, 0.0897, 0.3323], ["O", 0.7861, 0.2361, 0.5556], ["La", 0.0729, 0.1654, 0.5426], ["N", 0.8729, 0.9646, 0.4092], ["La", 0.9492, 0.4024, 0.6095], ["N", 0.893, 0.6345, 0.3053], ["H", 0.2613, 0.5603, 0.2084], ["H", 0.1787, 0.8679, 0.2082], ["H", 0.4001, 0.3221, 0.2408], ["H", 0.2811, 0.4459, 0.1923], ["H", 0.2991, 0.903, 0.8741], ["H", 0.089, 0.2852, 0.8914], ["H", 0.8481, 0.8093, 0.884], ["H", 0.7522, 0.0567, 0.9032]]}, "structure_after_r2scan": {"lattice_angstrom": [[12.271, 0.0, 0.0], [-6.135, 10.627, 0.0], [0.0, 0.0, 27.261]], "sites_fractional": [["Mo", 0.1069, 0.6307, 0.0539], ["Te", 0.7634, 0.2871, 0.988], ["Te", 0.7648, 0.2852, 0.1192], ["Mo", 0.2664, 0.9484, 0.0525], ["Te", 0.9312, 0.6202, 0.9903], ["Te", 0.9312, 0.6216, 0.1184], ["Mo", 0.0886, 0.1197, 0.0525], ["Te", 0.7661, 0.7919, 0.9886], ["Te", 0.7634, 0.7927, 0.1157], ["Mo", 0.2685, 0.4556, 0.0525], ["Te", 0.9338, 0.1255, 0.9833], ["Te", 0.9314, 0.1241, 0.1213], ["Mo", 0.4287, 0.804, 0.0512], ["Te", 0.1015, 0.459, 0.9894], ["Te", 0.0989, 0.4549, 0.1171], ["Mo", 0.4396, 0.2891, 0.0526], ["Te", 0.1005, 0.9564, 0.9872], ["Te", 0.1013, 0.9587, 0.1179], ["Mo", 0.6067, 0.6081, 0.0518], ["Te", 0.2663, 0.2856, 0.9881], ["Te", 0.2662, 0.2859, 0.1167], ["Mo", 0.7713, 0.9696, 0.0517], ["Te", 0.44, 0.6291, 0.9894], ["Te", 0.4435, 0.6329, 0.1123], ["Mo", 0.5984, 0.1199, 0.0523], ["Te", 0.2616, 0.7881, 0.9829], ["Te", 0.2674, 0.7905, 0.1219], ["Mo", 0.7583, 0.4498, 0.0539], ["Te", 0.4307, 0.1183, 0.9863], ["Te", 0.4323, 0.1193, 0.1186], ["Mo", 0.9351, 0.7925, 0.0532], ["Te", 0.5996, 0.4459, 0.9844], ["Te", 0.5981, 0.4497, 0.1223], ["Mo", 0.9297, 0.2828, 0.0525], ["Te", 0.6007, 0.9589, 0.9846], ["Te", 0.6017, 0.9585, 0.1188], ["La", 0.6483, 0.597, 0.8737], ["O", 0.7955, 0.1291, 0.6573], ["O", 0.2455, 0.9338, 0.8656], ["O", 0.4363, 0.5391, 0.6777], ["La", 0.2033, 0.0673, 0.7116], ["La", 0.2365, 0.5302, 0.6814], ["O", 0.5005, 0.3479, 0.8486], ["O", 0.3117, 0.6524, 0.4741], ["La", 0.9181, 0.6286, 0.5307], ["La", 0.1037, 0.7581, 0.3149], ["La", 0.7352, 0.928, 0.7062], ["La", 0.2916, 0.1234, 0.3256], ["La", 0.9216, 0.3976, 0.31], ["O", 0.5799, 0.8736, 0.6392], ["La", 0.7095, 0.0058, 0.4138], ["La", 0.5104, 0.6186, 0.7582], ["N", 0.102, 0.3323, 0.8621], ["La", 0.2976, 0.864, 0.7724], ["La", 0.2159, 0.5127, 0.5368], ["O", 0.899, 0.4185, 0.3964], ["N", 0.7445, 0.7064, 0.554], ["La", 0.8538, 0.8761, 0.4929], ["O", 0.5036, 0.0615, 0.5871], ["La", 0.8469, 0.7887, 0.3611], ["O", 0.0083, 0.5078, 0.5043], ["O", 0.9837, 0.9545, 0.7003], ["O", 0.5777, 0.324, 0.3741], ["N", 0.2866, 0.5259, 0.7777], ["La", 0.9174, 0.0188, 0.821], ["La", 0.4821, 0.6145, 0.3964], ["N", 0.8974, 0.7237, 0.4437], ["La", 0.4013, 0.8603, 0.4583], ["La", 0.6082, 0.1697, 0.3434], ["N", 0.9024, 0.0194, 0.5885], ["La", 0.9157, 0.8492, 0.6195], ["O", 0.2023, 0.6902, 0.7164], ["N", 0.1639, 0.5904, 0.6105], ["La", 0.8817, 0.7718, 0.2333], ["O", 0.5381, 0.9446, 0.7496], ["La", 0.5746, 0.6827, 0.6178], ["La", 0.6425, 0.4722, 0.2963], ["O", 0.3567, 0.0831, 0.7708], ["O", 0.1388, 0.3335, 0.6073], ["La", 0.928, 0.3576, 0.8788], ["N", 0.0846, 0.9375, 0.3436], ["O", 0.2214, 0.2672, 0.7033], ["La", 0.2272, 0.295, 0.4289], ["O", 0.6736, 0.6165, 0.2338], ["O", 0.1946, 0.1197, 0.618], ["O", 0.5104, 0.6676, 0.8487], ["O", 0.364, 0.7989, 0.8382], ["O", 0.6439, 0.2589, 0.6686], ["O", 0.1433, 0.1223, 0.7999], ["La", 0.5269, 0.683, 0.2392], ["O", 0.5476, 0.8799, 0.2564], ["O", 0.0654, 0.7635, 0.7875], ["O", 0.9077, 0.1253, 0.7511], ["O", 0.6229, 0.1418, 0.4329], ["La", 0.3216, 0.1557, 0.8416], ["La", 0.28, 0.0194, 0.5662], ["N", 0.0779, 0.3093, 0.4869], ["La", 0.4737, 0.2137, 0.4558], ["O", 0.1294, 0.5709, 0.3224], ["O", 0.405, 0.3346, 0.2742], ["La", 0.7437, 0.0341, 0.2509], ["O", 0.2878, 0.9489, 0.6685], ["N", 0.7327, 0.7235, 0.6797], ["La", 0.5577, 0.5018, 0.5219], ["N", 0.5195, 0.8347, 0.3929], ["La", 0.9784, 0.093, 0.3293], ["N", 0.2303, 0.787, 0.4013], ["O", 0.7173, 0.3311, 0.2858], ["La", 0.8569, 0.7417, 0.761], ["O", 0.3282, 0.9946, 0.4859], ["O", 0.0123, 0.2831, 0.2876], ["O", 0.66, 0.5955, 0.3688], ["La", 0.7262, 0.5084, 0.6673], ["N", 0.4486, 0.4216, 0.4518], ["La", 0.3486, 0.3455, 0.6251], ["O", 0.072, 0.817, 0.575], ["La", 0.503, 0.021, 0.6695], ["La", 0.4015, 0.8125, 0.3246], ["O", 0.3989, 0.5155, 0.5688], ["N", 0.7228, 0.8584, 0.7841], ["N", 0.0132, 0.3804, 0.7021], ["O", 0.7076, 0.9531, 0.4974], ["N", 0.8359, 0.5361, 0.7421], ["O", 0.7022, 0.4219, 0.4987], ["O", 0.2584, 0.4749, 0.3902], ["N", 0.8368, 0.921, 0.2694], ["O", 0.854, 0.3396, 0.8046], ["N", 0.8809, 0.8032, 0.8543], ["La", 0.2359, 0.432, 0.3034], ["N", 0.4377, 0.6311, 0.3135], ["La", 0.0228, 0.5491, 0.7657], ["La", 0.1413, 0.9215, 0.4324], ["O", 0.187, 0.2385, 0.3441], ["O", 0.7986, 0.5225, 0.8658], ["La", 0.1113, 0.7223, 0.6439], ["O", 0.2949, 0.1388, 0.4095], ["N", 0.8902, 0.5456, 0.6146], ["O", 0.4095, 0.0196, 0.3201], ["O", 0.071, 0.5644, 0.8549], ["La", 0.6203, 0.2791, 0.5779], ["O", 0.565, 0.4346, 0.6082], ["N", 0.2989, 0.5257, 0.2166], ["La", 0.0093, 0.1669, 0.6633], ["O", 0.6513, 0.5721, 0.7916], ["La", 0.132, 0.309, 0.7747], ["La", 0.711, 0.0293, 0.5753], ["La", 0.755, 0.5002, 0.4163], ["La", 0.0296, 0.7329, 0.87], ["O", 0.0858, 0.0086, 0.5014], ["La", 0.2858, 0.5821, 0.8571], ["La", 0.6867, 0.3984, 0.8035], ["O", 0.1077, 0.8213, 0.2319], ["O", 0.7799, 0.0809, 0.867], ["La", 0.804, 0.2468, 0.7245], ["La", 0.8831, 0.3096, 0.4756], ["La", 0.5827, 0.8929, 0.8292], ["O", 0.4207, 0.2377, 0.5433], ["La", 0.1382, 0.5708, 0.4151], ["O", 0.7713, 0.113, 0.3308], ["O", 0.7951, 0.2477, 0.5548], ["La", 0.0841, 0.1642, 0.5449], ["N", 0.8761, 0.971, 0.4075], ["La", 0.9549, 0.398, 0.6115], ["N", 0.8857, 0.6509, 0.3038], ["H", 0.2394, 0.5602, 0.2111], ["H", 0.1691, 0.8466, 0.206], ["H", 0.398, 0.3277, 0.2389], ["H", 0.2691, 0.4542, 0.1919], ["H", 0.3015, 0.9012, 0.8733], ["H", 0.1222, 0.2928, 0.8915], ["H", 0.8748, 0.8355, 0.8887], ["H", 0.7709, 0.0662, 0.902]]}, "definitions": "The barrier for holes is the channel's valence edge less the insulator's, and that for electrons is the insulator's conduction edge less the channel's. By our own rule, the glass's valence edge passes over one filled level for every 20 anions, which in oxides usually puts it 0.2 to 0.7 eV under the highest, and with nitrogen can put it further. Its conduction edge passes over up to as many empty levels that are spread over fewer than ten atoms.", "notes_on_the_results": {"why_null": "Most of this design's stacks have no gap, so charge can cross their interfaces and pin the line-up. The mean barriers are left null, as are those of each stack with no gap."}, "run_times": ["r²SCAN and HSE06 on the channel in our DFT code, 2 runs (3 to 12 atoms): 17 to 235 s each on 16 vCPUs (AMD EPYC, Intel Xeon).", "melt, quench and vibrations of the glass with PET-MAD, 6 runs (92 atoms): 809 to 1,671 s each on 4 vCPUs (AMD EPYC, Intel Xeon).", "r²SCAN relaxation of the glass in our DFT code, 6 runs (92 atoms): 412 to 1,314 s each on 16 vCPUs (AMD EPYC).", "levels of the glass in our DFT code, once with HSE06 and twice with dielectric-dependent PBE0, 6 runs (92 atoms): 327 to 481 s each on 16 vCPUs (AMD EPYC).", "melt and quench of the film with PET-MAD, 16 runs (136 atoms): 1,942 to 4,006 s each on 4 vCPUs (AMD EPYC).", "relaxation of the sheet on the film with PET-MAD and D3, 16 runs (172 atoms): 446 to 1,077 s each on 4 vCPUs (AMD EPYC).", "r²SCAN+rVV10 relaxation of the stack in our DFT code, 16 runs (172 atoms): 159 to 588 s each on 16 vCPUs (AMD EPYC, Intel Xeon)."]}